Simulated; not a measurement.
{"formula": "CsPbGaF6", "space_group": "P312", "property": "effective masses", "method": {"name": "r²SCAN without spin–orbit coupling or phonons, as the bare bands' conductivity masses, averaged over each edge's carriers at 300 K", "program": "The DFT code and BoltzTraP2 26.3.1"}, "notes": ["A carrier's mass is the harmonic mean over directions.", "The distance to the next band is the least at one k-point, among the states within 0.1 eV of the edge.", "Spin–orbit coupling on its heavy atoms can change the masses markedly.", "Values are capped at 50 mₑ. A heavier mass is only rough, and the interpolation's noise can make it far too light.", "Coordinates of k are in the reciprocal axes of the conventional cell.", "The remaining notes are on the crystal's structure and ground state.", "Without spin–orbit coupling, the gap in r²SCAN of a halide of Tl or Pb is typically about 10% too narrow.", "With spin–orbit coupling a gap in r²SCAN is usually too narrow, so it needn't be nearer the real one than the gap without."], "caution": "Some of these results are doubtful; see the notes after them.", "structure": {"cell": {"a": 6, "c": 6.091}, "sites": [["Cs", "1a", 0, 0, 0], ["Pb", "1d", "1/3", "2/3", 0.5], ["Ga", "1f", "2/3", "1/3", 0.5], ["F", "6l", 0.4136, 0.0659, 0.6789]], "relaxed_in": "r²SCAN", "starting_structure": "a calculated one from the Alexandria database"}, "values": {"electron_mass_mₑ": 1.2, "electron_masses_by_direction_mₑ": {"in the ab plane": 1.4, "along c": 0.87}, "electron_density_of_states_mass_mₑ": 1.1, "effective_density_of_conduction_states_at_300_K_per_cm3": 3.1e+19, "conduction_bottom_at": "A", "distance_to_the_next_conduction_band_eV": 2.18, "hole_mass_mₑ": 6.7, "hole_masses_by_direction_mₑ": {"in the ab plane": 4.5, "along c": "over 50"}, "hole_density_of_states_mass_mₑ": 13, "effective_density_of_valence_states_at_300_K_per_cm3": 1.1e+21, "valence_top_at": "near k = (0.67, −0.33, 0.45)", "distance_to_the_next_valence_band_eV": 1.38}, "ground_state": {"method": "r²SCAN", "program": "dft", "energy_above_hull_meV_per_atom": 53, "magnetic_order": "none"}, "notes_on_the_results": {"notes": ["Holes, whose edge lies at a point near k = (0.67, −0.33, 0.45): 4.52 mₑ in the ab plane and 190 along c, with a harmonic mean of 6.69. Their density-of-states mass, with all bands and valleys, is 12.5 mₑ. At the edge's own wavevector, the next band lies 1.48 eV lower. Among the states within 0.1 eV of the edge, that vertical distance falls to about 1.38 eV."], "on_the_method": {"known_error": "We have no test on bands as narrow as its holes', whose masses depend strongly on the functional, and whose real carriers often hop as small polarons."}}, "run_times": {"this_property": ["r²SCAN single point with band energies, 3 runs (9 atoms, 4×4×4 k-mesh): from 9 s (bands at 1 k-point) to 19 s (bands at 44 k-points) on 4 vCPUs (Intel Xeon), summing to 42 s.", "r²SCAN single point with band energies, 3 runs (9 atoms, 4×4×4 k-mesh): from 7 s (bands at 247 k-points) to 23 s (bands at 320 k-points) on 16 vCPUs, summing to 41 s.", "BoltzTraP2, band interpolation and Boltzmann transport (9 atoms, 2 bands, 285 irreducible k-points): 4 s on 4 vCPUs (AMD EPYC).", "Together these used 14 vCPU-minutes."]}}